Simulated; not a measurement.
{"formula": "Cu2F3", "space_group": "P-1", "property": "orbital make-up of the electronic states", "method": {"name": "r²SCAN+U (U = 3 eV on Cu), with Löwdin's projections of the states", "program": "our DFT code", "known_error": "In our tests on eleven compounds of Cr to Ni, VASP's U, which acts on other orbitals than our DFT code's, gave the d states 1 to 9 points more of the valence edge, in one made the lowest empty state another band's, and moved the d states' centre up by up to 0.4 eV and the anion's p down by up to 0.6 in the five where those were compared, while another choice of orbitals often changes a share by 10 to 60% of itself."}, "notes": ["Our DFT code projects the states on free atoms' orbitals, made orthogonal by Löwdin's method, and our own script averages over energy, so counts and shares are approximate.", "A shell's centre is the mean energy of the middle 80% of its filled states, over all its element's atoms, and its marks are the means around their 10% and 90% points. Its count includes its share of the bonds, so a formally empty shell has one too.", "What a shell has below the lowest energy that is counted, as in the 2s bands of N, O and F, is left out, so its count can be short.", "Energies are from the valence-band top, and states are counted down to −12 eV. A shell may have gaps between its marks, so its centre is a mean and needn't be a level. Weight in a distant band can pull a mark far out, and the centre too.", "The U lowers the filled states of the shell that it acts on and raises the empty ones, so these figures depend on its size.", "The shares of the highest filled and the lowest empty state are means over any states that are degenerate with them. Those within 0.3 eV can differ, since a flatter band nearby can outweigh that state.", "The rest of the states lies in shells that aren't named, such as most elements' outer s, or in no orbital, as between the atoms. Most metals' empty p shells aren't projected on, so their neighbours' counts and shares take in part of that weight.", "The remaining notes are on the crystal's structure and ground state.", "In our tests on five chlorides and bromides, the gap in r²SCAN with a U was up to 1.5 eV too narrow. We have tested no fluoride, whose gap may be several eV too narrow.", "r²SCAN+U can choose the wrong magnetic order, or give one to a crystal that really has none.", "With a U, an order of the d orbitals can distort a crystal far more than it really does."], "caution": "The crystal's structure or ground state is in some doubt; see the notes after the results.", "values": {"filled_shells": {"Cu 3d": {"electrons_per_atom": 9.5, "centre_eV": -2.65, "lower_mark_eV": -6.4, "upper_mark_eV": -0.5}, "F 2p": {"electrons_per_atom": 5.7, "centre_eV": -5.44, "lower_mark_eV": -7.2, "upper_mark_eV": -3.1}}, "shares_within_0.3_eV_of_the_valence_band_top_percent": {"Cu 3d": 90, "F 2p": 9, "the rest": 1}, "shares_within_0.3_eV_of_the_conduction_band_bottom_percent": {"Cu 3d": 79, "F 2p": 17, "the rest": 4}, "shares_of_the_highest_filled_state_percent": {"Cu 3d": 89, "F 2p": 10, "the rest": 1}, "shares_of_the_lowest_empty_state_percent": {"Cu 3d": 80, "F 2p": 14, "the rest": 6}, "other_spins_edge_below_the_valence_band_top_eV": 0.15, "other_spins_edge_above_the_conduction_band_bottom_eV": 0.79, "top_and_bottom_have_opposite_spins": false}, "structure": {"cell": {"a": 5.23, "b": 5.231, "c": 5.704, "alpha": 63.46, "beta": 76.77, "gamma": 64.16}, "sites": [["Cu", "2i", 0.0053, 0.2664, 0.3953], ["Cu", "2i", 0.3356, 0.8263, 0.0094], ["F", "2i", 0.0237, 0.7286, 0.2411], ["F", "2i", 0.3279, 0.6364, 0.7973], ["F", "2i", 0.3607, 0.0332, 0.2065]], "relaxed_in": "r²SCAN+U (U = 3 eV on Cu)", "starting_structure": "a calculated one from the Alexandria database"}, "ground_state": {"method": "r²SCAN+U", "program": "our DFT code", "energy_above_hull_meV_per_atom": 111, "magnetic_order": "ferromagnetic"}, "notes_on_the_results": {"notes": ["The remaining notes are on the crystal's structure and ground state.", "The crystal's relaxation began in space group R-3c with 10 atoms in the primitive cell, and didn't keep that symmetry.", "The lowest calculated mixture of competing phases rests on the fitted energy of Cu, with which that metal's compounds are usually off by 0.1 eV for each of its atoms, and seldom by over 0.3. Alloys and other metal-rich compounds of Cu are left out in r²SCAN+U, and one of them might lower the mixture.", "The electrons with a U may settle in several states, and this is the lowest that a search found in this cell."]}, "run_times": {"this_property": ["Our DFT code, r²SCAN+U single point with density of states (20 atoms, 144 k-points, 700-point k-mesh for the density of states, spin-polarised): 2.5 min on 16 vCPUs (AMD EPYC)."]}}